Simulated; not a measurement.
{"formula": "K2W2O7", "space_group": "P2_1/c", "property": "lattice thermal conductivity", "of": {"temperature_K": 300}, "method": {"name": "harmonic phonons by finite displacements in r²SCAN", "program": "Our DFT code for the forces and phonopy 4.13 for the interpolation, with our own scripts for the force constants and sums", "known_error": "In our tests of r²SCAN, 11 of 136 crystals with a measured structure had an imaginary mode, and in 7 crystals whose lowest mode was at 20i to 73i cm⁻¹, VASP's lay within 9 cm⁻¹ of it."}, "notes": ["Wavevectors q are in the reciprocal axes of the conventional cell.", "The values leave out spin–orbit coupling.", "The remaining notes are on the crystal's structure and ground state.", "The measured crystal that matches it was made under high pressure, and may be only metastable at normal pressure.", "The gap in r²SCAN is typically 20 to 30% too narrow, by our tests."], "caution": "Some of these results are doubtful; see the notes after them.", "structure": {"cell": {"a": 3.899, "b": 13.696, "c": 6.003, "beta": 90.39}, "sites": [["K", "4e", 0.4879, 0.1677, 0.1707], ["W", "4e", 0.0492, 0.5667, 0.7834], ["O", "2a", 0, 0, 0], ["O", "4e", -0.0039, 0.0819, 0.4116], ["O", "4e", -0.0048, 0.1879, 0.8116], ["O", "4e", 0.4898, 0.056, 0.7243]], "relaxed_in": "r²SCAN", "starting_structure": "a measured one from the Crystallography Open Database"}, "values": {"conductivity_W_per_m_K": null}, "ground_state": {"method": "r²SCAN", "program": "our DFT code", "energy_above_hull_meV_per_atom": 0, "magnetic_order": "none"}, "notes_on_the_results": {"notes": ["No conductivity was calculated, since the Boltzmann equation needs every phonon to be real.", "There are imaginary modes at 2 of the 8 wavevectors that were calculated. The lowest calculated mode is 56i cm⁻¹ at q = (1/2, 0, 1/2). It has 87% of its kinetic energy on O and 10% on K. O moves furthest. So the crystal would distort at 0 K, unless zero-point motion prevents it. Heat can make such a structure stable, which harmonic phonons can't show."]}, "run_times": {"this_property": ["Our DFT code, r²SCAN single point (22 atoms, 64 k-points): 35 s on 4 vCPUs (AMD EPYC).", "Our DFT code, r²SCAN single point, 158 runs: from 10 s (22 atoms, 64 k-points) to 33 s (44 atoms, 32 k-points) on 16 vCPUs (AMD EPYC), summing to 59 min.", "Our DFT code, r²SCAN DFPT permittivity and Born charges with their ground state (22 atoms, 30 k-points, further k-points of its own for the field's response): 32 s on 16 vCPUs (AMD EPYC).", "phonopy, phonon spectrum and thermal properties from given force constants (22 atoms): 6 s on 4 vCPUs (AMD EPYC).", "phonopy, phonon density of states from given force constants (22 atoms): 3 s on 4 vCPUs (AMD EPYC).", "Together these used 16 vCPU-hours."]}}